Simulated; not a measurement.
{"formula": "MnZrO3", "space_group": "R3c", "property": "relaxed structure and formation energy", "method": {"name": "r²SCAN+U (U = 1.7 eV on Mn)", "program": "dft", "known_error": "On oxides and halides with a U in our tests, it missed measured formation enthalpies by 0.03 eV per atom and volumes by 1% on average. Its competing phases and elements may have used one too. Put on one zero, their energies agreed within 0.13 meV per atom in nine of ten, but about one magnetic run in fifty ended in another state."}, "notes": ["A learned potential took the relaxation's first steps, and DFT finished it. No distortion of lower symmetry was looked for, except any that an order of spins or orbitals brings, so the crystal may be unstable against one.", "The hull is built from a list of measured and predicted phases of these elements, in the same method. Most of those were relaxed by a learned potential and then loosely by DFT, which in a few left the potential's cell as it was.", "The energies of the metals with a U, and of O₂, F₂ and Cl₂, each have a shift that is fitted to measured formation enthalpies.", "The formation energy is relative to Mn's fitted energy, ω-Zr (not its usual form) and O₂'s fitted energy.", "The relaxed crystal is itself among the listed phases, one from the Materials Project.", "In our tests on oxides of divalent Mn or Ni, the gap in r²SCAN with a U was mostly too narrow, by up to 1.8 eV.", "r²SCAN+U can choose the wrong magnetic order, or give one to a crystal that really has none."], "structure": {"cell": {"a": 5.41, "c": 14.456}, "sites": [["Mn", "6a", 0, 0, 0], ["Zr", "6a", 0, 0, 0.2165], ["O", "18b", 0.044, 0.3547, 0.2825]], "relaxed_in": "r²SCAN+U (U = 1.7 eV on Mn)", "before_relaxation": {"source": "a calculated one from the Materials Project", "space_group": "R3c", "cell": {"a": 5.472, "c": 14.637}, "sites": [["Mn", "6a", 0, 0, 0], ["Zr", "6a", 0, 0, 0.2162], ["O", "18b", 0.0443, 0.3545, 0.2819]]}}, "values": {"formation_energy_eV_per_atom": -3.064, "energy_above_hull_meV_per_atom": 28, "band_gap_eV": 3.64, "gap_is_direct": false, "least_direct_gap_eV": 3.65, "density_g_per_cm3": 5.28, "volume_Å3_per_atom": 12.22, "magnetic_order": "antiferromagnetic", "kind_of_order_is_decided_in_this_method": true, "net_moment_μB_per_formula_unit": 0.0, "dimensions_of_bonding": 3, "is_polar": true, "nearest_neighbours_Å": {"Zr–O": 2.05, "Mn–O": 2.12}, "neighbours": {"Mn": "6 O (3 at 2.12 and 3 at 2.34 Å) [MnO₆ octahedron, uneven bonds, angles 74 to 109°]", "Zr": "6 O (3 at 2.05 and 3 at 2.18 Å) [ZrO₆ octahedron, angles 81 to 100°]", "O": "2 Zr at 2.05 and 2.18 Å and 2 Mn at 2.12 and 2.34 Å"}, "shortest_distances_of_other_pairs_Å": {"Mn–Zr": 3.13, "Mn–Mn": 3.94, "Zr–Zr": 3.94}, "lowest_mixture_of_other_formulas": [{"formula": "ZrO2", "space_group": "P2_1/c", "share_of_atoms": 0.6, "formation_energy_eV_per_atom": -3.841, "structure_is_from": "the Materials Project"}, {"formula": "MnO", "space_group": "Fm-3m", "share_of_atoms": 0.4, "formation_energy_eV_per_atom": -1.97, "structure_is_from": "the Materials Project"}], "energy_above_that_mixture_meV_per_atom": 28}, "notes_on_the_results": {"notes": ["Through its 6 O, Mn shares a face with 1 Zr, edges with 3 Zr, and corners with 6 Mn (Mn–O–Mn 125°) and 3 Zr. Through its 6 O, Zr shares a face with 1 Mn, edges with 3 Mn, and corners with 3 Mn and 6 Zr (Zr–O–Zr 137°).", "Another structure of this formula, one from the Materials Project in space group R-3, lies 12 meV per atom above the crystal.", "Occupations of the d shells' natural orbitals, out of 1 for each spin, with U = 1.7 eV on Mn: Mn, majority 0.99 × 5 and minority 0.09 × 2, 0.04, 0.03 × 2.", "The band gap is indirect, from a point near k = (0, 0, 0.2) to Γ. At their nearest, the two edges' k-points lie 0.09 Å⁻¹ apart. The least direct gap lies at a point near k = (0, 0, 0.1). Here k is in the reciprocal axes of the conventional cell."]}, "run_times": {"relaxation_and_ground_state": ["r²SCAN+U single point, 9 runs (spin-polarised): from 7 s (10 atoms, 4×4×4 k-mesh, light settings) to 30 s (20 atoms, 32 k-points, light settings) on 4 vCPUs, summing to 2.0 min.", "r²SCAN+U relaxation, 2 runs (10 atoms, 108 k-points, spin-polarised): 28 s (6 steps) and 29 s (5 steps) on 4 vCPUs (Intel Xeon).", "r²SCAN+U single point with band energies (10 atoms, 7×7×7 k-mesh, bands at 89 k-points, spin-polarised): 9 s on 16 vCPUs (AMD EPYC).", "r²SCAN+U single point with band energies, 2 runs (10 atoms, 7×7×7 k-mesh, spin-polarised): 38 s (bands at 26 k-points) and 69 s (bands at 70 k-points) on 4 vCPUs (Intel Xeon).", "Together these used 22 vCPU-minutes."]}}